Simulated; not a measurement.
{"formula": "Sc3Zr3FeSb2", "space_group": "P-62m", "property": "electric field gradients and quadrupole couplings", "method": {"name": "r²SCAN", "program": "dft", "known_error": "In our tests on 74 crystals, none a known magnet or with a U, 83 quadrupole couplings lay typically 10% from the measured ones, but small ones can be far off, and in four salts with nearly degenerate d orbitals Fe's Mössbauer splittings were mostly 1.6 to 3 times too large."}, "notes": ["The gradients are for atoms at rest. Vzz is the tensor's principal value of largest size. A coupling is the size of eQVzz/h, for the isotope's tabulated quadrupole moment Q (Stone, IAEA, INDC(NDS)-0833, 2021).", "Spin–orbit coupling is left out, which can move the gradients at and beside Sb. In our tests it moved some heavy elements' by next to nothing, and Bi's in Bi₂Se₃ by over half.", "The gradients are those of the magnetic state, whose order, uneven filling of the orbitals or slight distortion can give a site a gradient or an asymmetry that the structure's symmetry forbids. Where it makes a site's atoms differ, the largest is given. An NQR line leaves out the hyperfine field of that order, which would split it.", "The remaining notes are on the crystal's structure and ground state.", "r²SCAN puts the magnetic metals Cr, Fe and Co too low in energy beside many of their compounds, so one that has been made can seem unstable, most of all where that element is among its competing phases.", "r²SCAN can give a metal moments that are too large, or that the real one lacks, and can choose the wrong order."], "caution": "Some of these results are doubtful; see the notes after them.", "structure": {"cell": {"a": 7.689, "c": 3.901}, "sites": [["Sc", "3f", 0.4001, 0, 0], ["Zr", "3g", 0.7675, 0, 0.5], ["Fe", "1a", 0, 0, 0], ["Sb", "2d", "1/3", "2/3", 0.5]], "relaxed_in": "r²SCAN", "starting_structure": "a calculated one from the Open Quantum Materials Database"}, "values": {"sites": {"Sc": {"Vzz_1e21_V_per_m2": -2.84, "asymmetry": 0.45, "isotope": "45Sc", "quadrupole_coupling_size_MHz": 15.1, "highest_NQR_line_MHz": 3.17}, "Zr": {"Vzz_1e21_V_per_m2": 2.94, "asymmetry": 0.04, "isotope": "91Zr", "quadrupole_coupling_size_MHz": 12.5, "highest_NQR_line_MHz": 3.76}, "Fe": {"Vzz_1e21_V_per_m2": -3.04, "asymmetry": 0.0}, "Sb": {"Vzz_1e21_V_per_m2": 1.23, "asymmetry": 0.0, "Vzz_axis": "along c", "isotope": "121Sb", "quadrupole_coupling_size_MHz": 16.2, "highest_NQR_line_MHz": 4.86}}}, "ground_state": {"method": "r²SCAN", "program": "dft", "energy_above_hull_meV_per_atom": 51, "magnetic_order": "ferromagnetic"}, "notes_on_the_results": {"notes": ["By Löwdin's projections, Sb's p orbital along the axis of Vzz holds 1.34 electrons, and the two across it 1.34 each on average. These counts move charge from anions to cations, so they compare only between sites with like neighbours, and to about 0.03 electron. In our tests an imbalance of under 0.2 electron followed the gradient poorly.", "At Sc, Zr and Fe, a coarser mesh of k-points may change the gradient by up to a quarter, or by 0.04 × 10²¹ V/m² where it is small."]}, "run_times": {"this_property": ["r²SCAN single point with electric field gradients, 2 runs (9 atoms, spin-polarised): 73 s (1,296 k-points) and 1.9 min (2,541 k-points) on 16 vCPUs (AMD EPYC).", "r²SCAN single point (9 atoms, 637 k-points, spin-polarised): 2.7 min on 4 vCPUs (AMD EPYC).", "Together these used 60 vCPU-minutes."]}}